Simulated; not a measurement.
{"formula": "RuRh2Pd", "space_group": "R-3m", "property": "Mössbauer parameters", "of": {"nucleus": "99Ru"}, "method": {"name": "r²SCAN", "program": "dft", "known_error": "In our tests its isomer shifts missed 11 measured ones by 0.06 mm/s on average, of a range of 1.9."}, "notes": ["The parameters are for atoms at rest. Velocities are for the γ ray of 89.4 keV. The coupling is eQVzz, for the excited level's tabulated quadrupole moment Q of +231 mb (Stone, IAEA, INDC(NDS)-0833, 2021).", "The isomer shift is against Ru metal, from the density at the nucleus by a straight line that is fitted to the measured shifts of 11 sites. Four of those are complex ions, which we calculated in salts of our own choice. We haven't compared this nucleus's calculated couplings with measured ones."], "values": {"sites": {"Ru": {"isomer_shift_mm_per_s": 0.0, "quadrupole_coupling_mm_per_s": 0.14, "Vzz_1e21_V_per_m2": 1.78, "asymmetry": 0, "Vzz_axis": "along c"}}}, "structure": {"cell": {"a": 2.699, "c": 26.546}, "sites": [["Ru", "3a", 0, 0, 0], ["Rh", "6c", 0, 0, 0.2533], ["Pd", "3b", 0, 0, 0.5]], "relaxed_in": "r²SCAN", "starting_structure": "a calculated one from the Alexandria database"}, "ground_state": {"method": "r²SCAN", "program": "dft", "energy_above_hull_meV_per_atom": 28, "magnetic_order": "none"}, "notes_on_the_results": {"notes": ["By Löwdin's projections, Ru's d orbitals hold 7.13 electrons, and dxy + dx²−y² − (dxz + dyz)/2 − dz² is +0.09, with z along the axis of Vzz. These counts move charge from anions to cations, so they compare only between sites with like neighbours, and to about 0.03 electron. A positive imbalance makes Vzz more positive, but uneven p orbitals, which aren't counted, often outweigh it."]}, "run_times": {"this_property": ["r²SCAN single point with electric field gradients, 2 runs (4 atoms): 11 s (8,192 k-points) and 16 s (21,296 k-points) on 16 vCPUs (AMD EPYC).", "r²SCAN single point (4 atoms, 4,563 k-points): 42 s on 4 vCPUs (Intel Xeon).", "Together these used 10 vCPU-minutes."]}}